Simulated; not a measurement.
{"formula": "ZrGeO4", "space_group": "I4_1/a", "property": "the elastic constants, and the bulk, shear and Young's moduli, in HSE06+D3", "method": {"name": "small strains in HSE06, starting from the crystal as relaxed in HSE06+D3", "program": "dft", "run_in": "HSE06+D3", "as_run": ["The DFT code strained the relaxed crystal in HSE06+D3. Its stresses are corrected for a coarse k-mesh by runs of r²SCAN+rVV10."], "in_general": "The crystal is relaxed in HSE06, with D3 dispersion if its ground state is in HSE06+D3 or has layers, chains or molecules, and strained slightly along each independent direction, in its magnetic order. Each cell's atoms are relaxed on a coarse k-mesh, and r²SCAN's change of stress on a fine one corrects for that, except in magnetic, correlated or nearly gapless insulators. The moduli are Hill's means at 0 K. The DFT code relaxes the crystal and each strained cell's atoms, and gives the stresses. Our own scripts combine them and fit the constants."}, "notes": ["The DFT code strained the relaxed crystal in HSE06+D3. Its stresses are corrected for a coarse k-mesh by runs of r²SCAN+rVV10."], "values": {"bulk_modulus_in_HSE06+D3_in_GPa": 242, "shear_modulus_in_HSE06+D3_in_GPa": 104, "Young's_modulus_in_HSE06+D3_in_GPa": 273}, "structure": {"origin_choice": 2, "cell": {"a": 4.837, "c": 10.462}, "sites": [["Zr", "4a", 0, 0.25, 0.125], ["Ge", "4b", 0, 0.25, 0.625], ["O", "16f", 0.1721, 0.0165, 0.2925]], "relaxed_in": "HSE06+D3", "starting_structure": "a measured one from the Crystallography Open Database"}, "notes_on_the_results": {"notes": ["Elastic constants in GPa (atoms relaxed under strains of about 1%, x along a and y in the plane of a and b): C₁₁ = 445, C₁₂ = 187, C₁₃ = 147, C₃₃ = 351, C₄₄ = 85.8, C₆₆ = 109, C₁₆ = 26.5.", "A polycrystal, by Hill's mean: bulk modulus 242 GPa, shear modulus 104 GPa, Young's modulus 273 GPa, Poisson's ratio 0.31.", "Held at the hybrid's lattice and not its own, and with its atoms relaxed, r²SCAN+rVV10 gives a bulk modulus of 255 GPa and a shear modulus of 104 GPa."]}, "run_times": {"this_calculation": ["r²SCAN+rVV10 relaxation in a fixed cell for the elastic constants, 5 runs (12 atoms, 144 k-points): from 6 s (3 steps) to 19 s (5 steps) on 16 vCPUs, summing to 56 s.", "HSE06+D3 relaxation in a fixed cell for the elastic constants, 4 runs (12 atoms, 32 k-points): from 9 s (3 steps) to 18 s (4 steps) on 16 vCPUs (AMD EPYC), summing to 53 s.", "r²SCAN+rVV10 single point for the elastic constants, 7 runs (12 atoms): from 8 s (32 k-points) to 21 s (144 k-points) on 4 vCPUs (Intel Xeon), summing to 90 s.", "r²SCAN+rVV10 single point for the elastic constants (12 atoms, 144 k-points): 4 s on 16 vCPUs (AMD EPYC).", "Together these used 36 vCPU-minutes."]}}